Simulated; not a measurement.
{"material": "amorphous As₂₄Sb₇S₆₉", "nominal_atomic_percent": {"As": 24.0, "S": 69.0, "Sb": 7.0}, "how_its_cells_were_made": "A learned potential (a NEP) cooled 6 melts of about 100 atoms (starting temperature 1200 K) at 0.7 K/ps, under 0.3 GPa, and another, PET-MAD, annealed them. VASP, in r²SCAN+rVV10 without spin, then relaxed each glass's atoms and volume at 0 K. The melts were cooled under a load, which was chosen to bring six trial glasses near their measured densities. So fast a quench leaves more disorder than a real glass has, and the composition may really crystallise or unmix.", "cell": "Number 5 of 6. One cell's values scatter about the glass's.", "atoms_in_the_cell": {"As": 23, "S": 67, "Sb": 7}, "structure": {"method": "A learned potential's quench, last relaxed in r²SCAN+rVV10 by our DFT code.", "cubic_cell_side_angstrom": 13.631, "positions_angstrom": {"As": [[4.29, 11.38, 2.65], [7.32, 11.34, 10.93], [6.12, 13.5, 7.14], [13.61, 10.92, 11.46], [3.34, 0.3, 8.72], [7.31, 0.82, 0.45], [9.18, 3.8, 9.98], [4.79, 3.17, 3.12], [12.3, 5.21, 11.41], [0.87, 8.01, 12.39], [5.71, 9.75, 0.26], [9.48, 0.63, 7.04], [10.25, 10.39, 8.86], [1.63, 3.82, 8.54], [0.9, 13.05, 0.98], [6.98, 8.34, 8.06], [11.42, 8.57, 1.7], [11.44, 7.49, 8.24], [11.69, 5.13, 2.99], [5.97, 6.75, 12.44], [9.68, 6.6, 5.4], [4.91, 13.55, 11.78], [12.52, 2.14, 7.19]], "S": [[5.47, 4.65, 4.77], [0.31, 9.92, 13.48], [10.33, 0.78, 1.13], [10.28, 6.61, 2.06], [10.69, 9.78, 3.48], [5.23, 1.42, 13.48], [7.13, 6.47, 10.47], [7.71, 2.82, 1.56], [5.03, 12.05, 5.69], [5.16, 8.83, 11.92], [10.43, 2.64, 6.48], [5.28, 4.44, 1.3], [13.63, 6.11, 2.21], [12.77, 13.1, 13.14], [9.62, 6.21, 7.67], [9.55, 11.51, 10.93], [9.55, 2.22, 2.39], [9.66, 4.72, 13.06], [5.96, 6.53, 7.17], [4.25, 7.3, 2.83], [11.56, 3.86, 13.11], [8.36, 3.47, 12.09], [3.6, 13.55, 2.73], [1.61, 1.45, 0.34], [7.38, 3.19, 8.77], [6.92, 13.26, 2.36], [5.15, 9.56, 8.69], [3.72, 1.55, 10.64], [0.8, 9.5, 6.99], [3.06, 4.49, 6.92], [7.12, 8.98, 5.8], [2.42, 10.73, 3.87], [8.28, 11.28, 7.87], [11.72, 12.21, 8.83], [8.29, 10.71, 5.96], [9.03, 10.48, 2.45], [13.22, 4.23, 7.61], [11.81, 5.86, 5.14], [2.18, 10.98, 7.49], [13.39, 8.06, 2.76], [4.21, 5.49, 11.87], [3.77, 10.9, 0.51], [12.41, 12.45, 6.96], [7.66, 0.85, 5.7], [1.33, 0.83, 8.15], [2.55, 3.61, 3.29], [10.57, 8.56, 10.07], [3.19, 7.37, 1.09], [0.88, 4.64, 11.46], [0.14, 2.18, 4.98], [10.03, 1.62, 10.03], [12.74, 1.52, 3.42], [4.6, 1.52, 7.15], [2.95, 7.38, 4.4], [10.8, 12.84, 5.69], [7.14, 11.42, 13.19], [1.48, 5.76, 9.83], [11.98, 1.77, 9.67], [0.99, 9.08, 10.43], [1.84, 12.22, 11.22], [13.39, 13.22, 3.04], [12.33, 7.19, 12.5], [1.92, 7.82, 7.21], [11.03, 9.25, 6.91], [6.85, 13.61, 10.62], [8.7, 4.65, 4.67], [7.04, 5.57, 3.85]], "Sb": [[3.09, 4.94, 0.4], [9.28, 12.92, 2.91], [2.69, 12.93, 4.96], [4.03, 9.54, 6.53], [5.68, 4.99, 9.11], [1.72, 5.27, 4.97], [0.77, 0.78, 11.68]]}}, "density": {"method": "The volume that VASP's r²SCAN+rVV10 gave after the learned potential's quench.", "known_error": "It was about 4% under the measured density in 32 chalcogenide glasses and films.", "g_per_cm3": 3.1}, "thermal_conductivity": {"method": "Calculated by the harmonic theory of Allen and Feldman, in r²SCAN+rVV10 without spin, by our plane-wave PAW DFT code. That relaxed the cell's atoms again at its volume, to 0.003 eV/Å, and found its force constants by perturbation theory, at 300 eV and Γ. They were interpolated to 4×4×4 wavevectors. The long-ranged forces of the Born charges are left out in this cell, where the filled and empty levels at that k-point, which may be a defect's, lie within 0.5 eV, and the levels there are smeared by 0.05 eV. A mode's diffusivity sums its couplings to the others by the heat flux, and we gave that sum's delta function a Gaussian's standard deviation of 0.56 meV, which is four spacings of the lower half of the modes. The modes have Bose–Einstein statistics, and the structure is frozen at every temperature. Anharmonicity, the long free paths of sound waves, any electrons' heat and a film's interfaces are left out.", "known_error": "It usually reads low, and it failed its check on changes. For about 35 chalcogenide glasses and films at room temperature, it gave a median of about 0.75 of the measured value, and 0.6 to 1.15 for eight in ten. Most bulk selenides read about 0.7, as did Ge₂Sb₂Te₅, the best-measured film, while one laboratory's films and two Te-rich glasses mostly read high. It followed the changes among bulk Ge–Ga–Se glasses, but among like tellurides it did worse than assuming none. Other temperatures are unchecked, and many such glasses soften or crystallise below 600 K.", "at_300_k_w_per_m_k": 0.188, "along_x_y_and_z_at_300_k_w_per_m_k": [0.185, 0.177, 0.201], "by_temperature_w_per_m_k": {"100 K": 0.161, "150 K": 0.175, "200 K": 0.182, "250 K": 0.185, "300 K": 0.188, "400 K": 0.19, "500 K": 0.191, "600 K": 0.191}}, "run_times": ["r²SCAN+rVV10 relaxation, perturbation theory and Allen–Feldman sums in our DFT code (97 atoms): 1,060 s on 16 vCPUs (Intel Xeon)."]}